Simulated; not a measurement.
{"material": "amorphous SiO₂/largely crystalline HfO₂ with an oxide layer of 50% Li and 50% Nb", "family": "dipole layers between amorphous silica and largely crystalline hafnia", "design": {"dopant": "Li", "codopant": "Nb", "share": 50}, "added_cations_1e14_per_cm2": {"Li": 3.63, "Nb": 3.63}, "method": "Learned potentials made this structure. NEP89 quenched the two films, and PET-MAD relaxed them, and then, with every mass set to 25 u, melted the middle of the stack at 5000 K, held it at 3200 K for 4.5 ps, cooled it to 1400 K in 9 ps and then to 100 K, and relaxed it. r²SCAN at 500 eV (PAW, Γ point, dipole correction) then relaxed it for up to 12 steps, towards 0.12 eV/Å. Atoms tagged 0 stayed where the potentials put them, and those tagged 2 moved as one body. The undoped stacks' and crystalline oxides' values were calculated beforehand in the DFT code, with the same PAW files. A threshold shift is the vacuum step of a blank, which is the same stack with a layer of HfO₂, less this stack's.", "check_against_measurements": "This method missed its check: for six elements, differences between mean shifts were 0.32 V off, where 0.25 was allowed and predicting no change gives 0.44. That supports a large change's direction, and not its size. The other quantities are unchecked. No measured shift was compared for Li. No measured shift was compared for Nb.", "limits": "There is no silicon channel, gate metal or fixed charge, and the layer was put at the interface by hand. The potentials have no explicit long-range electrostatics. PET-MAD's energies favour large dipoles more than r²SCAN's do, so it probably exaggerates differences between layers. The slab's free faces can set its gap. The melt's height is fixed by an assumed volume for each oxide, which the added thickness mostly repeats.", "note": "This is one small glass. Its step scatters from glass to glass by 0.6 to 1.2 V, depending on the layer, so only the mean of many is a prediction. A state's shares are as the DFT code divides it among the atoms, and another division would give other shares.", "zero_of_the_shifts": "The blank only adds HfO₂ to HfO₂, which should shift nothing, yet its vacuum step lies 0.26 ± 0.05 V from that of the stack with no layer, for an unknown cause. So the zero of these shifts is unsure by about that much, and those from the blank were mostly more negative than the measured ones.", "threshold_shift_of_all_cells_V": {"mean": -0.575, "standard_error": 0.079, "cells": 125, "mean_from_the_stack_with_no_layer": -0.315}, "r2SCAN": {"vacuum_step_hafnia_less_silica_eV": 0.5, "slab_gap_eV": 1.943, "highest_filled_state_shares": {"O": 0.96, "Si": 0.0, "Hf": 0.04, "Nb": 0.0, "Li": 0.0}, "lowest_empty_state_shares": {"O": 0.47, "Si": 0.51, "Hf": 0.01, "Nb": 0.0, "Li": 0.0}, "threshold_shift_V": -2.175, "largest_force_left_eV_per_angstrom": 0.119, "dopants": {"Li": {"effective_coordination_number": 3.32, "oxygen_bond_angstrom": 1.957, "share_of_its_oxygens_on_Si": 0.75, "share_of_its_oxygens_on_Hf": 0.33}, "Nb": {"effective_coordination_number": 4.67, "oxygen_bond_angstrom": 1.915, "share_of_its_oxygens_on_Si": 0.12, "share_of_its_oxygens_on_Hf": 0.76}}, "Si_O_Si_bridges": 37, "oxygens_on_one_Si": 21, "O_O_bonds": 0}, "structure_from_the_learned_potentials": {"cell_angstrom": [10.5, 10.5, 29.0], "elements": "O O O Si O O O Si Si Si O O O O Si O O O O O O O O O O Si Si O O O Si Si O Si O O Si O O O Si Si Si O Si O O Si O O O O O O O O Si O Si O O Si Si O Si O Si Si O Si O O O Hf O O Hf O O Hf O O O Hf O O Hf Hf Hf O O Hf Hf O O O Hf Hf O O O O O O O Hf O Hf Hf Hf O O O O O O O Hf O O Hf O O Hf O Hf O O O Hf Hf O Hf O O O O O O O O Hf Hf O O O Nb Nb Li O O O O O Nb O O Li O O Li Nb O Li", "tags": "10011101101011011000001010011010111000100000101001110010001011000011011122122111111212222111221121222212211112121222111122112111111121211222212111111111111111111111", "positions_angstrom": [[3.134, 0.54, 11.969], [8.244, 7.063, 5.32], [1.873, 1.411, 7.139], [2.082, 4.626, 10.986], [4.445, 0.11, 14.287], [2.263, 6.105, 10.285], [1.326, 9.439, 7.408], [6.807, 9.147, 11.388], [0.216, 2.403, 9.814], [7.905, 9.722, 8.616], [6.718, 6.862, 13.854], [9.821, 8.393, 6.598], [5.472, 9.917, 11.918], [0.919, 3.829, 10.077], [4.308, 3.884, 6.528], [8.992, 4.291, 12.44], [5.851, 2.942, 10.216], [9.495, 9.501, 8.945], [7.973, 9.884, 5.405], [5.726, 4.216, 5.805], [7.394, 2.097, 5.672], [3.8, 10.243, 7.634], [5.8, 1.34, 17.759], [7.485, 3.846, 7.722], [6.841, 7.548, 11.161], [7.238, 3.66, 6.109], [0.405, 1.994, 6.889], [9.291, 2.346, 10.573], [6.216, 4.55, 12.298], [1.698, 5.361, 7.875], [4.57, 0.5, 12.744], [2.68, 9.256, 8.256], [3.523, 3.918, 10.649], [1.948, 0.042, 11.006], [5.014, 2.079, 12.648], [7.784, 0.582, 7.735], [1.443, 4.853, 6.345], [3.001, 4.612, 5.834], [4.358, 7.747, 14.5], [8.394, 4.509, 5.33], [8.338, 4.94, 8.58], [3.43, 1.327, 7.529], [1.965, 6.646, 8.814], [0.536, 7.417, 8.871], [5.992, 2.843, 18.447], [4.382, 4.26, 8.132], [8.153, 5.294, 10.046], [0.031, 8.687, 8.001], [7.431, 8.528, 7.577], [2.46, 9.544, 9.84], [4.707, 5.177, 14.818], [3.547, 3.318, 16.162], [0.649, 3.451, 6.252], [0.347, 5.81, 5.541], [7.044, 9.963, 9.929], [4.195, 2.248, 6.441], [9.213, 5.822, 5.856], [9.158, 5.789, 7.483], [5.457, 6.622, 14.823], [9.852, 1.128, 6.008], [9.63, 4.07, 17.985], [9.024, 2.694, 12.198], [8.248, 0.815, 6.181], [3.086, 7.684, 8.196], [8.273, 8.459, 6.162], [10.147, 2.132, 8.284], [0.988, 9.969, 18.461], [4.41, 3.306, 9.49], [3.798, 1.894, 9.001], [6.082, 3.013, 11.892], [1.241, 1.251, 10.206], [0.888, 9.953, 12.077], [9.077, 1.147, 21.404], [5.153, 9.984, 22.105], [2.752, 2.271, 18.638], [3.88, 2.841, 23.302], [5.352, 6.304, 21.792], [7.155, 6.975, 20.81], [9.454, 8.167, 20.748], [2.236, 3.951, 19.761], [2.294, 4.925, 18.089], [7.64, 6.356, 18.292], [7.73, 8.975, 18.378], [2.773, 7.867, 23.049], [7.169, 10.271, 15.082], [0.985, 4.517, 21.609], [5.246, 2.771, 21.762], [7.707, 1.104, 22.94], [0.315, 6.513, 21.592], [1.871, 1.626, 14.692], [5.482, 4.095, 17.579], [7.145, 10.432, 17.018], [2.533, 4.52, 22.912], [3.334, 9.822, 23.497], [8.889, 3.995, 21.151], [4.836, 6.578, 19.497], [10.414, 2.715, 21.869], [4.104, 0.68, 19.026], [5.952, 8.253, 22.594], [6.801, 6.092, 23.29], [3.739, 4.424, 21.267], [6.267, 4.49, 21.385], [2.407, 9.835, 19.283], [8.667, 9.625, 22.902], [1.078, 8.462, 22.139], [3.857, 9.268, 15.62], [7.486, 2.991, 18.976], [7.659, 5.935, 12.161], [8.335, 4.774, 19.337], [7.928, 7.726, 22.464], [7.461, 2.162, 12.129], [9.076, 2.774, 23.422], [5.498, 9.175, 16.926], [1.402, 2.85, 23.474], [1.503, 6.276, 23.353], [1.057, 0.858, 21.934], [4.985, 2.545, 19.7], [9.285, 7.616, 18.62], [3.492, 0.35, 17.03], [10.338, 4.799, 15.026], [10.164, 9.954, 21.341], [3.806, 7.894, 21.391], [10.31, 0.096, 19.41], [3.969, 5.385, 16.834], [6.09, 0.161, 23.68], [6.029, 7.681, 18.253], [0.607, 8.44, 18.184], [0.57, 2.781, 19.882], [9.879, 10.034, 14.642], [3.113, 7.759, 19.416], [8.293, 8.969, 14.209], [2.228, 5.637, 15.724], [7.839, 4.418, 22.787], [4.992, 9.472, 19.678], [6.37, 1.043, 21.376], [1.952, 6.406, 20.237], [5.712, 6.607, 16.478], [6.6, 2.857, 23.27], [9.231, 6.15, 22.8], [3.756, 1.045, 21.426], [3.958, 6.132, 23.311], [10.067, 2.06, 18.139], [2.632, 1.24, 23.073], [3.512, 7.485, 17.467], [1.821, 4.646, 12.525], [8.298, 7.828, 15.899], [8.816, 6.1, 15.239], [0.878, 0.194, 13.87], [6.01, 3.887, 15.563], [0.923, 0.594, 17.306], [8.037, 9.526, 12.325], [8.63, 1.19, 17.213], [0.848, 2.976, 16.773], [9.076, 6.857, 13.456], [2.48, 1.92, 16.472], [10.047, 6.414, 16.945], [1.987, 9.502, 14.76], [2.933, 5.116, 13.951], [10.148, 1.96, 13.065], [7.621, 4.818, 15.415], [0.326, 3.986, 13.398], [0.74, 4.969, 16.652], [9.898, 6.018, 19.737], [7.475, 1.579, 10.126]]}, "structure_after_r2SCAN": {"cell_angstrom": [10.5, 10.5, 29.0], "elements": "O O O Si O O O Si Si Si O O O O Si O O O O O O O O O O Si Si O O O Si Si O Si O O Si O O O Si Si Si O Si O O Si O O O O O O O O Si O Si O O Si Si O Si O Si Si O Si O O O Hf O O Hf O O Hf O O O Hf O O Hf Hf Hf O O Hf Hf O O O Hf Hf O O O O O O O Hf O Hf Hf Hf O O O O O O O Hf O O Hf O O Hf O Hf O O O Hf Hf O Hf O O O O O O O O Hf Hf O O O Nb Nb Li O O O O O Nb O O Li O O Li Nb O Li", "tags": "10011101101011011000001010011010111000100000101001110010001011000011011122122111111212222111221121222212211112121222111122112111111121211222212111111111111111111111", "positions_angstrom": [[3.025, 0.587, 11.944], [8.244, 7.063, 5.32], [1.873, 1.411, 7.139], [1.99, 4.638, 10.961], [4.192, 0.131, 14.309], [2.248, 6.111, 10.283], [1.326, 9.439, 7.408], [6.674, 9.212, 11.394], [0.132, 2.429, 9.821], [7.905, 9.722, 8.616], [6.623, 6.936, 14.047], [9.821, 8.393, 6.598], [5.361, 10.021, 11.905], [0.803, 3.88, 10.056], [4.308, 3.884, 6.528], [8.849, 4.362, 12.311], [5.778, 2.996, 10.254], [9.495, 9.501, 8.945], [7.973, 9.884, 5.405], [5.726, 4.216, 5.805], [7.394, 2.097, 5.672], [3.8, 10.243, 7.634], [5.356, 1.518, 17.634], [7.485, 3.846, 7.722], [6.632, 7.608, 11.196], [7.238, 3.66, 6.109], [0.405, 1.994, 6.889], [9.161, 2.394, 10.501], [6.09, 4.599, 12.339], [1.698, 5.361, 7.875], [4.418, 0.537, 12.798], [2.68, 9.256, 8.256], [3.406, 3.893, 10.624], [1.859, 0.067, 10.987], [4.899, 2.118, 12.687], [7.784, 0.582, 7.735], [1.443, 4.853, 6.345], [3.001, 4.612, 5.834], [4.207, 7.896, 14.36], [8.394, 4.509, 5.33], [8.338, 4.94, 8.58], [3.43, 1.327, 7.529], [1.965, 6.646, 8.814], [0.536, 7.417, 8.871], [5.517, 3.008, 18.332], [4.382, 4.26, 8.132], [8.038, 5.437, 9.99], [0.031, 8.687, 8.001], [7.431, 8.528, 7.577], [2.406, 9.578, 9.821], [4.479, 5.335, 14.808], [3.239, 3.441, 16.077], [0.649, 3.451, 6.252], [0.347, 5.81, 5.541], [7.01, 9.967, 9.911], [4.195, 2.248, 6.441], [9.213, 5.822, 5.856], [9.158, 5.789, 7.483], [5.227, 6.775, 14.873], [9.852, 1.128, 6.008], [9.288, 4.101, 17.686], [8.896, 2.759, 12.128], [8.248, 0.815, 6.181], [3.086, 7.684, 8.196], [8.273, 8.459, 6.162], [10.147, 2.132, 8.284], [0.606, 10.072, 18.309], [4.358, 3.32, 9.499], [3.798, 1.894, 9.001], [5.963, 3.056, 11.941], [1.179, 1.302, 10.199], [0.751, 9.963, 11.989], [8.425, 1.314, 21.181], [4.502, 10.151, 21.882], [2.155, 2.36, 18.443], [3.228, 3.008, 23.08], [4.701, 6.471, 21.569], [6.347, 7.323, 20.49], [8.808, 8.28, 20.57], [1.606, 4.192, 19.597], [1.867, 5.076, 17.893], [7.23, 6.483, 18.167], [7.407, 9.171, 18.312], [2.121, 8.034, 22.826], [6.847, 10.308, 15.067], [0.333, 4.684, 21.387], [4.595, 2.938, 21.539], [7.055, 1.271, 22.718], [-0.336, 6.68, 21.369], [1.702, 1.628, 14.523], [5.12, 4.292, 17.462], [6.721, 10.592, 16.99], [1.881, 4.687, 22.689], [2.682, 9.989, 23.275], [8.286, 4.224, 20.936], [4.131, 6.677, 19.113], [9.763, 2.882, 21.646], [3.645, 0.822, 18.907], [5.3, 8.42, 22.371], [6.15, 6.259, 23.067], [3.087, 4.591, 21.044], [5.616, 4.657, 21.162], [2.006, 9.975, 19.143], [8.015, 9.792, 22.68], [0.427, 8.629, 21.917], [3.515, 9.214, 15.671], [6.977, 3.122, 18.925], [7.528, 6.0, 12.115], [8.006, 4.82, 18.99], [7.276, 7.893, 22.241], [7.348, 2.205, 12.129], [8.424, 2.941, 23.199], [5.106, 9.314, 17.053], [0.75, 3.017, 23.252], [0.852, 6.443, 23.13], [0.405, 1.025, 21.711], [4.39, 2.755, 19.482], [8.874, 7.728, 18.255], [3.128, 0.438, 16.92], [9.918, 4.903, 14.795], [9.512, 10.121, 21.118], [3.155, 8.061, 21.168], [9.904, 0.229, 19.196], [3.61, 5.571, 16.78], [5.439, 0.328, 23.457], [5.684, 7.881, 18.463], [0.306, 8.488, 18.2], [-0.029, 2.951, 19.681], [9.622, 10.204, 14.583], [2.427, 7.838, 19.128], [8.063, 9.091, 14.25], [1.922, 5.668, 15.485], [7.187, 4.585, 22.565], [4.603, 9.687, 19.661], [5.718, 1.21, 21.153], [1.391, 6.451, 20.046], [5.287, 6.853, 16.526], [5.949, 3.024, 23.048], [8.58, 6.317, 22.577], [3.105, 1.212, 21.204], [3.306, 6.299, 23.088], [9.794, 2.105, 17.877], [1.98, 1.408, 22.85], [2.831, 7.744, 17.116], [1.697, 4.677, 12.489], [8.199, 7.994, 15.997], [8.444, 6.184, 15.184], [0.688, 0.203, 13.792], [5.654, 3.999, 15.529], [0.553, 0.575, 17.051], [7.904, 9.571, 12.333], [8.197, 1.381, 17.136], [0.493, 3.014, 16.422], [8.848, 6.932, 13.382], [2.198, 2.018, 16.331], [9.782, 6.431, 16.789], [1.704, 9.465, 14.678], [2.798, 5.264, 13.845], [10.036, 2.044, 12.963], [7.311, 4.877, 15.519], [0.168, 4.067, 13.297], [0.432, 4.988, 16.358], [9.443, 6.17, 19.474], [7.345, 1.57, 10.174]]}, "run_times": ["melt and quench of 2 cells with the learned potential PET-MAD, 64 runs (164 atoms): 2,127 to 5,883 s each on 4 vCPUs (AMD EPYC, Intel Xeon).", "r²SCAN relaxation, 125 runs (164 atoms): 100 to 627 s each on 16 vCPUs (AMD EPYC, Intel Xeon).", "HSE06 single point, 4 runs (164 atoms): 667 to 823 s each on 16 vCPUs (AMD EPYC, Intel Xeon)."]}